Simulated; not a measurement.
{"film": "amorphous In–Ga oxide (In:Ga = 2:1)", "defect": "one added H", "method": "Plane-wave PAW DFT in VASP 6.6.1, with the potentials In_d, Ga_d_GW, Zn, O and H, at 450 eV, in a periodic amorphous cell of about 72 metal atoms, made self-consistent at the one k-point (¼, ¼, ¼). Each run begins with a rough one in PBEsol, which in a charged cell gives a BRMIX warning, as it starts from neutral atoms. Every run is a single point at a structure that r²SCAN relaxed in our DFT code, in a cell that a learned potential had quenched. A defect's structure is a minimum from a search about one site. It needn't be the lowest there, nor its charge the stable one. The cell has one defect for about 100 O, and a uniform background cancels any charge. Its O are matched to the perfect film's by the least movement, which also names any vacant site, and a distance from the defect is from the nearest of that site and its H. The O K edge is the absorption of X-rays by one O's 1s electron, in the dipole approximation, as the mean of three polarisations. The cell is made self-consistent, without spin, with a whole 1s electron or half of one taken from that O and from the cell, in the meta-GGA r²SCAN or LAK. With that density held, the empty levels are found at four special k-points. A line's energy is its level, plus the cost in total energy of the whole hole in the same functional, plus one constant for each method, which puts crystalline ZnO's highest peak at 537.6 eV, the median of seven published spectra, which span 1.1 eV. Lines are Gaussians, 1 eV wide at half height, and there are no vibrations or excitations of a second electron. Everything is for 528 to 548 eV. The edge is where the cross-section first reaches 0.25 Mb, the mean energy is weighted by it, and a peak is a maximum that stands out by 3% of the highest. An initial-state shift is the depth of r²SCAN's 1s level with no hole, less the mean in the perfect cell. For that, the levels of the half of the atoms that lie furthest from the defect are aligned with the perfect cell's. The O is the hydroxyl's, or at a vacancy the one within 4 Å whose level the vacancy changes most, up or down. It's compared with the O at the same site of the perfect film. A film's spectrum would be the mean over all its O. The initial-state shifts aren't corrected for the charged defect's periodic images or background. In, Ga and Zn count as bonded to O within 2.65, 2.35 and 2.5 Å, and to H within 2.45, 2.2 and 2.25, and H to O within 1.3.", "film's_making": "The film is modelled by 8 cubic, periodic and stoichiometric cells of 180 atoms, with no surface and no hydrogen of their own. A learned potential cooled each from a melt, at 10 K/ps from 1,900 to 700 K, at no pressure. r²SCAN relaxed the cells to zero pressure, though a cube keeps a shear stress of about 1 GPa, and aged them: it put a vacancy (neutral, and +2) or a proton at each O, or a hydride beside each metal atom, relaxed, undid that and relaxed again, and kept any form that was over 0.04 eV lower with no O–O or metal–metal bond. A wider search can still find lower ones. A sputtered or ALD film isn't made so, and its structure may differ.", "known_errors": "At three sites in r²SCAN with a whole hole, a 3×3×3 mesh in place of the four k-points changed the cross-section by 1% on average, and moved the edge and peaks by at most 0.1 eV, though a faint peak can come or go. No larger cell was tried, and no second code has repeated a spectrum.", "lab_check": "Six measured peaks of crystalline β-Ga₂O₃, In₂O₃ and Mg(OH)₂ were compared with our nearest ones. On the scale that we had fixed beforehand, from the highest peaks of ZnO and MgO, r²SCAN's with a whole hole were 1.0 eV off on average, or 30% of the peaks' spacing, which misses our bar of 15%. That matched different peaks of MgO, so after seeing the spectra we set the scale here on ZnO alone. On it the miss is 0.5 eV (15%) with a whole hole in either functional, which is no fresh test. Half a hole does as well on the oxides, but gives no separate first peak in the hydroxide. The heights weren't checked, and we found no measured spectrum of a film like these or of a defect.", "series": "O K edges: added H atoms in amorphous In–Ga oxide (In:Ga = 2:1)", "cell": {"name": "cell 7, site 161", "atoms_with_no_defect": "In48 Ga24 O108", "side_Å": 13.21, "film's_density_g/cm³": 6.44}, "charge": "+1", "hydrogen_is": "a hydroxyl", "atoms_within_4_Å_of_the_defect_or_described_below,_by_their_numbers_in_this_cell,_xyz_in_Å": "H 180: 0.00 0.00 0.00; O 167: -0.60 0.51 0.58; O 138: 0.43 -1.54 -1.19; In 3: -2.20 1.34 -0.56; In 26: 0.16 1.82 2.09; O 161: 0.45 -1.69 2.18; In 9: -0.08 -2.77 0.43; O 174: -0.53 2.37 -1.63; O 99: 2.46 1.12 -1.29; Ga 69: -0.57 -1.56 -2.82; O 176: -2.24 -1.68 -2.00; O 91: 0.35 -0.02 -3.43; O 160: 1.07 3.21 0.81; In 44: 1.51 3.00 -1.27; O 168: -2.36 -2.63 0.72; Ga 57: 2.03 -2.40 -1.85; O 148: -1.93 2.47 1.89; O 84: 2.12 -3.02 0.12; Ga 55: 3.74 0.48 -0.12; Ga 63: 2.15 0.42 -3.07; O 158: -3.86 0.00 -0.29; O 145: -2.79 0.81 -2.60; O 146: 3.58 -0.40 1.54; In 35: 2.43 -2.23 2.20", "O": "atom 167", "is": "a hydroxyl's O", "neighbours_(and_how_many_O_each_metal_has)": "In at 2.13 Å (5 O), In at 2.14 Å (6 O); H at 0.977 Å", "from_the_defect_Å": 0.98, "in_the_perfect_film": "In at 2.06 Å (4 O), In at 2.06 Å (5 O), In at 2.12 Å (6 O)", "moved_from_there_Å": 0.31, "initial-state_shift_in_r²SCAN_eV": 0.44, "of_which_the_change_from_the_perfect_film_eV": 0.52, "absorption_in_the_perfect_film": {"cross-section_in_Mb_at_every_0.5_eV_from_528_eV": {"r²SCAN, whole hole": "0.00 0.00 0.00 0.00 0.00 0.02 0.11 0.41 0.81 0.98 0.87 0.63 0.50 0.53 0.64 0.67 0.62 0.60 0.65 0.77 0.84 0.74 0.66 0.62 0.52 0.42 0.37 0.33 0.27 0.25 0.27 0.33 0.37 0.40 0.42 0.45 0.46 0.42 0.40 0.42 0.42", "r²SCAN, half a hole": "0.00 0.00 0.00 0.00 0.02 0.06 0.19 0.42 0.69 0.92 0.97 0.79 0.65 0.63 0.71 0.72 0.65 0.63 0.75 0.97 1.03 0.91 0.87 0.83 0.68 0.57 0.48 0.37 0.32 0.31 0.35 0.38 0.41 0.44 0.47 0.50 0.49 0.47 0.48 0.48 0.45", "LAK, whole hole": "0.00 0.00 0.00 0.00 0.01 0.03 0.15 0.48 0.86 0.95 0.81 0.61 0.53 0.59 0.67 0.63 0.57 0.59 0.65 0.73 0.77 0.68 0.63 0.59 0.49 0.40 0.36 0.32 0.27 0.24 0.27 0.33 0.38 0.40 0.41 0.44 0.44 0.40 0.38 0.40 0.40"}, "peaks_in_eV_(and_Mb)": {"r²SCAN, whole hole": "532.5 (0.98), 535.3 (0.68), 537.9 (0.84), 545.8 (0.46)", "r²SCAN, half a hole": "532.8 (0.98), 535.3 (0.73), 537.8 (1.04), 545.6 (0.50)", "LAK, whole hole": "532.4 (0.95), 535.0 (0.67), 537.9 (0.77), 545.8 (0.45)"}, "edge_eV": {"r²SCAN, whole hole": 531.28, "r²SCAN, half a hole": 531.15, "LAK, whole hole": 531.2}, "mean_energy_eV": {"r²SCAN, whole hole": 538.44, "r²SCAN, half a hole": 538.56, "LAK, whole hole": 538.37}}, "absorption_with_the_defect": {"cross-section_in_Mb_at_every_0.5_eV_from_528_eV": {"r²SCAN, whole hole": "0.00 0.00 0.00 0.00 0.00 0.00 0.00 0.02 0.07 0.21 0.49 0.69 0.65 0.52 0.52 0.68 0.93 1.11 0.95 0.89 0.91 0.81 0.82 0.81 0.72 0.67 0.64 0.58 0.47 0.41 0.38 0.36 0.37 0.37 0.37 0.39 0.42 0.44 0.49 0.48 0.45", "r²SCAN, half a hole": "0.00 0.00 0.00 0.00 0.00 0.00 0.01 0.04 0.10 0.23 0.42 0.62 0.74 0.62 0.47 0.43 0.49 0.63 0.69 0.79 0.96 1.03 1.08 1.07 0.99 0.95 0.93 0.80 0.66 0.55 0.49 0.49 0.49 0.46 0.45 0.45 0.46 0.53 0.54 0.51 0.52", "LAK, whole hole": "0.00 0.00 0.00 0.00 0.00 0.00 0.00 0.02 0.07 0.20 0.47 0.69 0.67 0.57 0.60 0.79 0.99 1.10 0.92 0.80 0.82 0.74 0.76 0.78 0.70 0.64 0.62 0.58 0.48 0.41 0.38 0.35 0.35 0.37 0.38 0.41 0.42 0.42 0.47 0.48 0.44"}, "peaks_in_eV_(and_Mb)": {"r²SCAN, whole hole": "533.6 (0.70), 536.5 (1.11), 537.8 (0.93), 539.2 (0.84), 547.2 (0.50)", "r²SCAN, half a hole": "534.0 (0.74), 539.2 (1.09), 546.8 (0.55)", "LAK, whole hole": "533.7 (0.70), 536.4 (1.10), 539.3 (0.78), 547.3 (0.48)"}, "edge_eV": {"r²SCAN, whole hole": 532.59, "r²SCAN, half a hole": 532.55, "LAK, whole hole": 532.62}, "mean_energy_eV": {"r²SCAN, whole hole": 539.37, "r²SCAN, half a hole": 539.9, "LAK, whole hole": 539.32}}, "change_from_the_perfect_film_eV": {"edge": {"r²SCAN, whole hole": 1.31, "r²SCAN, half a hole": 1.39, "LAK, whole hole": 1.42}, "mean energy": {"r²SCAN, whole hole": 0.92, "r²SCAN, half a hole": 1.34, "LAK, whole hole": 0.95}}, "run_times": ["r²SCAN ground state, with core levels and field gradients, in VASP, 2 runs (180 to 181 atoms): 738 to 745 s each on 16 vCPUs (AMD EPYC).", "r²SCAN single point with a core hole, and its absorption at that density, in VASP, 2 runs (180 to 181 atoms): 3,099 to 4,399 s each on 16 vCPUs (Intel Xeon).", "r²SCAN single point with half a core hole, and its absorption at that density, in VASP, 2 runs (180 to 181 atoms): 2,493 to 2,640 s each on 16 vCPUs (AMD EPYC, Intel Xeon).", "LAK single point with a core hole, and its absorption at that density, in VASP, 2 runs (180 to 181 atoms): 2,637 to 2,944 s each on 16 vCPUs (Intel Xeon).", "LAK ground state, with core levels and field gradients, in VASP, 2 runs (180 to 181 atoms): 754 to 1,131 s each on 16 vCPUs (AMD EPYC)."]}